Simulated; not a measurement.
{"formula": "CuNi2Se4", "space_group": "Fd-3m", "property": "magnetic ordering temperature, exchange couplings and magnons", "method": {"name": "r²SCAN linear response, with a classical Monte Carlo", "program": "The DFT code and UppASD 6.0.2"}, "notes": ["The spins are turned slightly, with all the electrons free to relax, and the energy is mapped on E = −Σ J e·e over pairs of unit vectors, so a positive J favours parallel spins.", "The Curie–Weiss temperature is much rougher than an ordering temperature, and can have the wrong sign where couplings compete.", "A coupling's neighbours are the number of such pairs that an atom of its first site has, on average.", "The remaining notes are on the crystal's structure and ground state.", "Without a U, r²SCAN can turn an insulating sulfide or selenide with moments into a metal, as r²SCAN did GaV₄S₈ in our tests, though most such metals had no gap in HSE06 either.", "r²SCAN can give a metal moments that are too large, or that the real one lacks, and can choose the wrong order."], "caution": "Some of these results are doubtful; see the notes after them.", "structure": {"origin_choice": 2, "cell": {"a": 10.077}, "sites": [["Cu", "8a", 0.125, 0.125, 0.125], ["Ni", "16d", 0.5, 0.5, 0.5], ["Se", "32e", 0.2607, 0.2607, 0.2607]], "relaxed_in": "r²SCAN", "starting_structure": "a calculated one from the Alexandria database"}, "values": {"curie_temperature_K": 278, "mean_field_temperature_K": 321, "curie_weiss_temperature_K": 321, "model_keeps_the_order": true, "magnon_bandwidth_meV": 407, "mean_spins_with_what_they_induce_μB": {"Ni": 0.59}, "chief_couplings": [{"pair": "Ni–Ni", "distance_Å": 3.56, "neighbours": 6, "J_meV": 3.4}, {"pair": "Ni–Ni", "distance_Å": 6.17, "neighbours": 12, "J_meV": -0.35}, {"pair": "Ni–Ni", "distance_Å": 7.13, "neighbours": 6, "J_meV": 6.95}, {"pair": "Ni–Ni", "distance_Å": 7.13, "neighbours": 6, "J_meV": 2.41}, {"pair": "Ni–Ni", "distance_Å": 7.97, "neighbours": 12, "J_meV": 1.86}, {"pair": "Ni–Ni", "distance_Å": 10.69, "neighbours": 6, "J_meV": -0.37}, {"pair": "Ni–Ni", "distance_Å": 10.69, "neighbours": 12, "J_meV": 0.04}, {"pair": "Ni–Ni", "distance_Å": 12.34, "neighbours": 6, "J_meV": -0.48}, {"pair": "Ni–Ni", "distance_Å": 12.34, "neighbours": 18, "J_meV": -0.11}, {"pair": "Ni–Ni", "distance_Å": 14.25, "neighbours": 6, "J_meV": -0.37}, {"pair": "Ni–Ni", "distance_Å": 14.25, "neighbours": 6, "J_meV": 0.07}]}, "ground_state": {"method": "r²SCAN", "program": "dft", "energy_above_hull_meV_per_atom": 0, "magnetic_order": "ferromagnetic"}, "notes_on_the_results": {"notes": ["In this calculation it is a metal.", "All of one atom's couplings add up to: Ni +83.0 meV. The model fades them out between 12 and 24 Å, and each sum is of the faded ones, though the chief couplings are given whole.", "In the model this order is stable against every small turn, so no spiral, canting or other order lies lower.", "Moments this small change their size as they turn, which the model leaves out, so the temperatures may be wrong by a factor of two or more.", "The magnons are from linear spin-wave theory without anisotropy, and the stiffness D of ħω = Dq² is 1580 meV Å². That is an exchange stiffness A of 5.8 pJ/m. But the long waves depend too much on distant couplings for that to be given as a value. The higher magnons would be broadened by the electrons' spin flips. The model holds these small moments at a fixed size, so its magnons may be far off.", "The response is on a k-mesh of 343 points, with a smearing of 0.1 eV.", "A metal's distant couplings converge slowly. In our test on 142 metals of up to 16 atoms, by the force theorem, a k-mesh 1.5 times as fine, with the couplings faded out by 36 Å, changed the mean-field temperature by a median 1%. It changed those stiffnesses and magnon speeds that we would give as values by a median 3%, and one in ten by over 14%, and it reversed the order's stability against small turns in 9 of the metals."]}, "run_times": {"this_property": ["r²SCAN single point (14 atoms, 4×4×4 k-mesh, spin-polarised, light settings): 14 s on 4 vCPUs (Intel Xeon).", "r²SCAN single point with exchange couplings (14 atoms, 7×7×7 k-mesh, spin-polarised): 4.9 min on 8 vCPUs (Intel Xeon).", "UppASD, classical Heisenberg Monte Carlo temperature scan with the model's ground state and spin waves (4 spins and 1,852 couplings per cell, supercells of some thousands of spins): 6.2 min on 2 vCPUs (AMD EPYC).", "Together these used 52 vCPU-minutes."]}}